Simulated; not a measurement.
{"formula": "Gd3Pt2Tl3", "space_group": "P-62m", "property": "Mössbauer parameters", "of": {"nucleus": "155Gd"}, "method": {"name": "r²SCAN", "program": "dft", "known_error": "In our tests its isomer shifts missed 17 measured ones by 0.02 mm/s on average, of a range of 0.7."}, "notes": ["The parameters are for atoms at rest. Velocities are for the γ ray of 86.5 keV. The coupling is eQVzz, for the ground level's tabulated quadrupole moment Q of +1270 mb (Stone, IAEA, INDC(NDS)-0833, 2021).", "The isomer shift is against a source in SmPd₃, from the density at the nucleus by a straight line that is fitted to the measured shifts of 17 sites. Thirteen of those sites are in closely related silicides, and none is in an oxide. In our tests on three metals, Vzz was 0.4 to 1.6 times the measured one.", "Spin–orbit coupling is left out, which can move the gradients at and beside Gd, Pt and Tl. In our tests it moved some heavy elements' by next to nothing, and Bi's in Bi₂Se₃ by over half.", "The gradients are those of the magnetic state, whose order, uneven filling of the orbitals or slight distortion can give a site a gradient or an asymmetry that the structure's symmetry forbids.", "The remaining notes are on the crystal's structure and ground state.", "r²SCAN can choose the wrong magnetic order in a metal."], "caution": "The crystal's structure or ground state is in some doubt; see the notes after the results.", "structure": {"cell": {"a": 7.819, "c": 3.674}, "sites": [["Gd", "3f", 0.42, 0, 0], ["Pt", "2d", "1/3", "2/3", 0.5], ["Tl", "3g", 0.7659, 0, 0.5]], "relaxed_in": "r²SCAN", "starting_structure": "a calculated one from the Alexandria database"}, "values": {"sites": {"Gd": {"isomer_shift_mm_per_s": 0.37, "quadrupole_coupling_mm_per_s": 5.62, "Vzz_1e21_V_per_m2": 12.8, "asymmetry": 0.52, "Vzz_axis": "at right angles to c"}}}, "ground_state": {"method": "r²SCAN", "program": "dft", "energy_above_hull_meV_per_atom": 0, "magnetic_order": "antiferromagnetic"}, "notes_on_the_results": {"notes": ["No hyperfine field is given, since in our tests at Eu and Gd its contact part was 3 to 8 times the whole measured field.", "The remaining notes are on the crystal's structure and ground state.", "A non-collinear magnetic order, of which none was calculated, is likely to be lower."]}, "run_times": {"this_property": ["r²SCAN single point with electric field gradients, 2 runs (16 atoms, spin-polarised): 1.9 min (245 k-points) and 3.9 min (576 k-points) on 16 vCPUs (Intel Xeon)."]}}